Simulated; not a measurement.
{"formula": "C10H12CdO8", "space_group": "C2/c", "property": "spin–orbit splittings at the band edges", "method": {"name": "r²SCAN with spin–orbit coupling", "program": "dft", "known_error": "In our tests on 11 semiconductors with no atom heavier than tellurium, r²SCAN's split-off energies were typically 5% under the measured ones (in Carrier and Wei, arXiv:cond-mat/0403409), while its gaps are usually too narrow, and its spin splittings have had only one test against measurement (Sakano et al., arXiv:1205.3005)."}, "notes": ["The bands, and so the gap, were made self-consistent with spin–orbit coupling, with no atom moved.", "The crystal has an inversion, which with time reversal keeps every level twofold, so no band's spins are split.", "Coordinates of k are in the reciprocal axes of the conventional cell.", "The remaining notes are on the crystal's structure and ground state.", "The gap in r²SCAN+rVV10 is typically 20 to 30% too narrow, by our tests."], "values": {"r²SCAN_gap_without_the_coupling_eV": 3.69, "r²SCAN_gap_with_the_coupling_eV": 3.69, "valence_top_at": "zone-boundary point k = (0.5, 0.5, −0.5)", "conduction_bottom_at": "zone-boundary point k = (0.5, 0.5, −0.5)", "valence_spin_splitting_meV": 0, "valence_spin_splitting_coefficient_α_eV_Å": 0, "conduction_spin_splitting_meV": 0, "conduction_spin_splitting_coefficient_α_eV_Å": 0}, "structure": {"cell": {"a": 11.774, "b": 5.361, "c": 17.832, "beta": 95.59}, "sites": [["Cd", "4e", 0, 0.1881, 0.25], ["H", "8f", 0.04, 0.2074, 0.4875], ["H", "8f", 0.0537, 0.2239, 0.6671], ["H", "8f", 0.1308, 0.5233, 0.5724], ["H", "8f", 0.1769, 0.1098, 0.6958], ["H", "8f", 0.2328, 0.1322, 0.0886], ["H", "8f", 0.2528, 0.1829, 0.8287], ["C", "8f", 0.1312, 0.4751, 0.8322], ["C", "8f", 0.132, 0.227, 0.493], ["C", "8f", 0.1841, 0.4067, 0.5408], ["C", "8f", 0.1971, 0.0696, 0.4521], ["C", "8f", 0.2052, 0.2749, 0.8708], ["O", "8f", 0.0257, 0.4857, 0.8382], ["O", "8f", 0.095, 0.0713, 0.684], ["O", "8f", 0.1379, 0.1021, 0.9067], ["O", "8f", 0.1803, 0.3675, 0.2932]], "relaxed_in": "r²SCAN+rVV10", "starting_structure": "a measured one from the Crystallography Open Database"}, "ground_state": {"method": "r²SCAN+rVV10", "program": "dft", "energy_above_hull_meV_per_atom": 174, "magnetic_order": "none"}, "notes_on_the_results": {"notes": ["Without the coupling, neither edge is a threefold level that lies clear of the other bands, so no split-off energy is given."]}, "run_times": {"this_property": ["r²SCAN single point, 2 runs (62 atoms): 8 s (15 k-points) and 19 s (96 k-points) on 16 vCPUs (AMD EPYC).", "r²SCAN single point with band energies, 2 runs (62 atoms, 15 k-points): 14 s (bands at 32 k-points) and 23 s (bands at 64 k-points) on 16 vCPUs (AMD EPYC).", "r²SCAN+SOC single point with band energies (62 atoms, 15 k-points, with a search for the band edges over many further k-points): 24 s on 16 vCPUs (AMD EPYC).", "Together these used 23 vCPU-minutes."]}}